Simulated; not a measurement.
{"formula": "K2Ac2PaTe6", "space_group": "C2/m", "property": "refractive index and optical absorption", "method": {"name": "r²SCAN+rVV10 by independent particles, moved to HSE06's gap, without excitons, local fields, phonons or spin–orbit coupling", "program": "dft", "known_error": "We have no test on magnets, and in our tests on 54 other crystals with direct gaps over 1.2 eV, it missed the refractive index measured below the gap by 3% on average."}, "notes": ["Spin–orbit coupling, which is left out, splits a partly filled f shell, and may change the gap and this spectrum markedly.", "The onsets share the error of HSE06's gap. We have no test on such magnets, and in our tests on four magnetic dioxides of actinides HSE06 missed the measured gap by 0.3 eV on average.", "Coordinates of k are in the reciprocal axes of the conventional cell.", "The remaining notes are on the crystal's structure and ground state.", "Few compounds of Pa have been made, so a missing competing phase is likelier than usual.", "A partly filled 5f shell has several states in r²SCAN, and a calculation can end in one that is up to 0.1 eV per atom above the lowest, with another gap and another ranking of the magnetic orders.", "With moments on an open 5f shell, the gap in r²SCAN+rVV10 was typically one to two thirds of HSE06's in our tests, both without spin–orbit coupling, which may narrow them.", "With spin–orbit coupling a gap in r²SCAN+rVV10 is usually too narrow, so it needn't be nearer the real one than the gap without.", "r²SCAN+rVV10 can choose the wrong magnetic order, or give one to a crystal that really has none."], "caution": "Some of these results are doubtful; see the notes after them.", "structure": {"cell": {"a": 8.196, "b": 14.007, "c": 8.565, "beta": 108.97}, "sites": [["K", "4g", 0, 0.1727, 0], ["Ac", "4h", 0, 0.3338, 0.5], ["Pa", "2c", 0, 0, 0.5], ["Te", "4i", 0.236, 0, 0.2796], ["Te", "8j", 0.2337, 0.1564, 0.7218]], "relaxed_in": "r²SCAN+rVV10", "starting_structure": "a calculated one from the Alexandria database"}, "values": {"refractive_index_at_long_wavelengths": 2.25, "electronic_permittivity": 5.04, "refractive_index_at_589_nm": 2.38, "refractive_index_at_589_nm_by_polarisation": {"perpendicular to the ab plane": 2.24, "along a": 2.44, "along b": 2.45}, "birefringence_at_long_wavelengths": 0.159, "birefringence_at_589_nm": 0.211, "abbe_number": null, "onset_of_direct_absorption_at_1_per_μm_eV": 2.46, "onset_above_band_gap_eV": 0.06, "onset_of_direct_absorption_at_10_per_μm_eV": 3.81, "direct_absorption_at_589_nm_per_μm": 0, "efficiency_of_an_ideal_solar_cell_0.5_μm_thick_by_direct_absorption_percent": 7.6}, "ground_state": {"method": "r²SCAN+rVV10", "program": "dft", "energy_above_hull_meV_per_atom": 41, "magnetic_order": "ferromagnetic", "kind_of_order_is_decided_in_this_method": false}, "notes_on_the_results": {"notes": ["Every transition is moved up by 1.47 eV, which makes the least direct gap 2.40 eV, as in HSE06. That is also its band gap.", "The transition across r²SCAN+rVV10's least direct gap, at the zone-boundary point k = (0.5, 0.5, −0.5), is forbidden or nearly so: its Kane energy 2|p|²/m is under 0.01 eV. The first transition at that point whose mean Kane energy is 1 eV or more lies 1.63 eV higher.", "Some polarisation reaches 1 per μm at 2.44 eV, but from 2.61 to 2.81 eV none does, and only at 3.65 eV do they all. The first polarisation lies at 4° from a and the last along b, 90° apart. In between, the strongest absorption falls back to 0.55 per μm, at 2.65 eV.", "Up to 9 eV, the mean ε₂, smoothed by 0.1 eV, has peaks of 7.5 at 4.6 eV and 9.0 at 7.1 eV.", "The mean index rises by 0.0630 from 656 to 486 nm, for an Abbe number of 21.9, which doesn't count, since the crystal absorbs at or near those wavelengths.", "Sunlight (AM1.5G) offers 7.5 mA/cm² above the band gap of 2.40 eV, of which a film 500 nm thick on a mirror, with no reflection at its front, absorbs 4.0. With only the radiative loss of a perfect absorber with that gap, a film's efficiency would be 7.6%. That is as uncertain as the absorption near the edge.", "The shift exceeds the gap that it corrects, so the strength of the absorption near the edge is uncertain. Where that absorption is strong, the index is uncertain too, even at long wavelengths. In a magnet one shift for all transitions is crude, and those within an ion's own shell, which colour many such crystals, are missing. With Pa, spin–orbit coupling could lower the edge by anything from almost nothing to about 1.2 eV, and no value from this spectrum is corrected for that. If p, d or f levels of Pa and Te form a band edge, spin–orbit coupling mixes them, which can brighten a weak or forbidden transition, though not one that parity forbids, and can shrink the spread between polarisations. r²SCAN+rVV10 misplaces the f levels of Pa, so the transitions from or to them are unreliable.", "A weaker band lies below the main absorption, and the onset at 1 per μm may be either's.", "The remaining notes are on the crystal's structure and ground state.", "The ground state's moments on protactinium are the spins alone, without the orbital moments that spin–orbit coupling brings. The real moments on protactinium, and their order, may be quite different, or they may vanish.", "The magnetic order is undecided, since the lowest states are too close to rank with confidence. The spins lie 8.1 Å or more apart and hardly couple, so they would be paramagnetic at all but the lowest temperatures."]}, "run_times": {"this_property": ["HSE06 single point with band energies, 2 runs (11 atoms, 12 k-points, bands at 3 k-points, spin-polarised): 3.6 to 4.0 min each on 32 vCPUs (Intel Xeon).", "PBEsol+U single point, 2 runs (11 atoms, 6 k-points, spin-polarised): 33 to 71 s each on 4 vCPUs (Intel Xeon).", "PBEsol+U search for the lowest filling of the orbitals (11 atoms, 6 k-points, spin-polarised, light settings): 4.5 min on 4 vCPUs (Intel Xeon).", "r²SCAN+rVV10 single point with independent-particle optics, 2 runs (11 atoms, 100 k-points, spin-polarised): 2.2 min (1 k-point for the optics, 57 empty bands) and 22 min (113 empty bands, k·p interpolation between the k-points) on 16 vCPUs (Intel Xeon).", "Together these used 11 vCPU-hours."]}}